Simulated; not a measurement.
{"formula": "SmMnSbO", "space_group": "P4/nmm", "property": "relaxed structure and formation energy", "method": {"name": "r²SCAN", "program": "our DFT code", "known_error": "On compounds of trivalent lanthanides with 4f in the core in our tests, it missed measured volumes by 1.5% and five formation enthalpies by 0.1 eV per atom on average. Its competing phases and elements may have used one too. Put on one zero, their energies agreed within 0.13 meV per atom in nine of ten, but about one magnetic run in fifty ended in another state."}, "notes": ["A learned potential took the relaxation's first steps, and DFT finished it. No distortion of lower symmetry was looked for, except any that an order of spins or orbitals brings, so the crystal may be unstable against one.", "The values with spin–orbit coupling rest on a further run, with no atom moved and the spins started along c. All the others leave it out.", "The hull is built from a list of measured and predicted phases of these elements, in the same method. Most of those were relaxed by a learned potential and then loosely by DFT, which in a few left the potential's cell as it was.", "Our list of phases has no other structure of this formula, so none was compared.", "Sm is calculated as trivalent, with its 4f electrons held in the core, so their moment and levels are left out. Its PAW file is pslibrary's, regenerated with an added f projector that was set by agreement with VASP.", "Holding 4f in the core leaves false steps in formation energy from one lanthanide to the next. In our tests against measurement, and relative to La₂O₃, the sesquioxides in plain r²SCAN are bound too weakly by 0.4 eV for each Pr, 0.25 for Nd and 0.1 for Sm, and too strongly by up to 0.1 for Tb to Er and 0.2 for Tm. Gd's and Lu's, with 4f in the valence, are 0.15 and 0.2 too weak on that scale. The steps are smaller in alloys. The energy above the hull mostly cancels these steps. A frozen 4f shell overstates the lanthanides' contraction. In our r²SCAN tests against measured cells, insulators' volumes were typically 2% too large with Pr or Nd and 1 to 2% too small with Dy to Tm, against 0.5% too large with Y, La or Lu. Sm's empty 4f level may really lie below the conduction band, and narrow the gap.", "Its values with spin–orbit coupling are our DFT code's without it, plus the changes that VASP finds in r²SCAN, since our DFT code can't add it with our PAW files that hold 4f electrons in the core.", "r²SCAN can choose the wrong magnetic order, or give one to a crystal that really has none."], "caution": "Some of these results are doubtful; see the notes after them.", "values": {"formation_energy_eV_per_atom": -1.951, "energy_above_hull_meV_per_atom": 0, "band_gap_eV": 0.55, "gap_is_direct": false, "least_direct_gap_eV": 1.05, "density_g_per_cm3": 7.01, "volume_Å3_per_atom": 20.33, "magnetic_order_without_4f_moments": "antiferromagnetic", "kind_of_order_is_decided_in_this_method": true, "net_moment_without_4f_moments_μB_per_formula_unit": 0.0, "formation_energy_with_spin_orbit_eV_per_atom": -1.943, "band_gap_with_spin_orbit_eV": 0.46, "dimensions_of_bonding": 3, "is_polar": false, "nearest_neighbours_Å": {"Sm–O": 2.33, "Mn–Sb": 2.71}, "neighbours": {"Sm": "4 O at 2.33 Å, 4 Sb at 3.50 Å and 4 Sm at 3.63 Å [1 more Sb at 4.08 Å]", "Mn": "4 Sb at 2.71 Å and 4 Mn at 2.92 Å", "Sb": "4 Mn at 2.71 Å and 4 Sm at 3.50 Å [1 more Sm at 4.08 Å]", "O": "4 Sm at 2.33 Å [OSm₄ tetrahedron, angles 102 to 125°]"}, "lowest_mixture_of_other_formulas": [{"formula": "Sm2SbO2", "space_group": "I4/mmm", "share_of_atoms": 0.625, "formation_energy_eV_per_atom": -2.92, "structure_is_from": "the Materials Project"}, {"formula": "Mn2Sb", "space_group": "P4/nmm", "share_of_atoms": 0.375, "formation_energy_eV_per_atom": -0.169, "structure_is_from": "the Materials Project"}], "energy_above_that_mixture_meV_per_atom": -62}, "structure": {"origin_choice": 2, "cell": {"a": 4.135, "c": 9.51}, "sites": [["Sm", "2c", 0.25, 0.25, 0.3866], ["Mn", "2a", 0.75, 0.25, 0], ["Sb", "2c", 0.25, 0.25, 0.8154], ["O", "2b", 0.75, 0.25, 0.5]], "relaxed_in": "r²SCAN", "before_relaxation": {"source": "a calculated one from the Materials Project", "space_group": "P4/nmm", "origin_choice": 2, "cell": {"a": 4.209, "c": 9.667}, "sites": [["Sm", "2c", 0.25, 0.25, 0.3903], ["Mn", "2a", 0.75, 0.25, 0], ["Sb", "2c", 0.25, 0.25, 0.806], ["O", "2b", 0.75, 0.25, 0.5]]}}, "notes_on_the_results": {"notes": ["Through its 4 O, Sm shares edges with 4 Sm, and corners with 4 Sm (Sm–O–Sm 125°). That count leaves out Mn and Sb.", "The formation energy is relative to rhombohedral Sm, antiferromagnetic δ-Mn (lower in r²SCAN than its usual form), rhombohedral Sb and O₂ molecules.", "The relaxed crystal is itself among the listed phases, one from the Materials Project, and the Materials Project or the COD lists a sample in its space group.", "The band gap is indirect, from Γ to M. The least direct gap lies at a point near k = (0, 0, 0.11). Here k is in the reciprocal axes of the conventional cell.", "In VASP's r²SCAN, the gap with spin–orbit coupling is 0.46 eV, against 0.55 eV without it.", "Without a U, the gap in r²SCAN of a compound with moments on an open d shell can be several times too narrow."]}, "run_times": {"relaxation_and_ground_state": ["The learned potential PET-OMat, first guess at the structure, which DFT may not use (8 atoms): 8 s on 4 vCPUs (AMD EPYC).", "Our DFT code, r²SCAN single point, 7 runs (spin-polarised): from 11 s (8 atoms, 64 k-points) to 36 s (16 atoms, 128 k-points, light settings) on 4 vCPUs (AMD EPYC), summing to 2.7 min.", "Our DFT code, r²SCAN single point, 5 runs (spin-polarised, light settings): from 12 s (16 atoms, 128 k-points) to 30 s (32 atoms, 64 k-points) on 16 vCPUs (AMD EPYC), summing to 84 s.", "Our DFT code, r²SCAN relaxation (8 atoms, 256 k-points, spin-polarised, 10 steps): 29 s on 16 vCPUs (AMD EPYC).", "Our DFT code, r²SCAN relaxation (8 atoms, 100 k-points, spin-polarised, 5 steps): 35 s on 4 vCPUs (AMD EPYC).", "Our DFT code, r²SCAN single point with band energies (8 atoms, 256 k-points, bands at 91 k-points, spin-polarised): 16 s on 16 vCPUs (AMD EPYC).", "Our DFT code, r²SCAN single point with band energies, 2 runs (8 atoms, 256 k-points, spin-polarised): 27 s (bands at 5 k-points) and 41 s (bands at 12 k-points) on 4 vCPUs (AMD EPYC)."]}}